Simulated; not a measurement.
{"formula": "Y4P3Te", "space_group": "P6_3/mmc", "property": "electric field gradients and quadrupole couplings", "method": {"name": "r²SCAN", "program": "dft", "known_error": "In our tests on 74 crystals, 83 quadrupole couplings of various elements lay typically 10% from the measured ones, and within 25% four times in five, though small ones can be far off."}, "notes": ["The gradients are for atoms at rest. Vzz is the tensor's principal value of largest size. A site's number counts its element's sites in the structure's order.", "Spin–orbit coupling is left out, which can move the gradients at and beside Te. In our tests it moved some heavy elements' by next to nothing, and Bi's in Bi₂Se₃ by over half."], "caution": "Some of these results are doubtful; see the notes after them.", "structure": {"cell": {"a": 4.08, "c": 27.097}, "sites": [["Y", "4e", 0, 0, 0.1729], ["Y", "4f", "1/3", "2/3", 0.0576], ["P", "2a", 0, 0, 0], ["P", "4f", "1/3", "2/3", 0.6197], ["Te", "2c", "1/3", "2/3", 0.25]], "relaxed_in": "r²SCAN", "starting_structure": "a calculated one from the Alexandria database"}, "values": {"sites": {"Y1": {"Vzz_1e21_V_per_m2": 0.64, "asymmetry": 0.0}, "Y2": {"Vzz_1e21_V_per_m2": 0.3, "asymmetry": 0.0}, "P1": {"Vzz_1e21_V_per_m2": 0.62, "asymmetry": 0.0, "Vzz_axis": "along c"}, "P2": {"Vzz_1e21_V_per_m2": 0.6, "asymmetry": 0.0, "Vzz_axis": "along c"}, "Te": {"Vzz_1e21_V_per_m2": 5.93, "asymmetry": 0.0}}}, "ground_state": {"method": "r²SCAN", "program": "dft", "energy_above_hull_meV_per_atom": 0, "magnetic_order": "none"}, "notes_on_the_results": {"notes": ["At P1, a coarser mesh of k-points changes the gradient by 5%.", "At P2, a coarser mesh of k-points changes the gradient by 6%.", "By Löwdin's projections, P1's p orbital along the axis of Vzz holds 1.35 electrons, and the two across it 1.37 each on average; P2's p orbital along the axis of Vzz holds 1.36 electrons, and the two across it 1.37 each on average. These counts move charge from anions to cations, so they compare only between sites with like neighbours, and to about 0.03 electron. In our tests an imbalance of under 0.2 electron followed the gradient poorly.", "At Y1, Y2 and Te, a coarser mesh of k-points may change the gradient by up to a quarter, or by 0.04 × 10²¹ V/m² where it is small."]}, "run_times": {"this_property": ["r²SCAN single point with electric field gradients (16 atoms, 768 k-points): 10 s on 16 vCPUs (AMD EPYC).", "r²SCAN single point with electric field gradients (16 atoms, 288 k-points): 25 s on 4 vCPUs (AMD EPYC).", "r²SCAN single point (16 atoms, 288 k-points): 38 s on 4 vCPUs (AMD EPYC).", "Together these used 6.9 vCPU-minutes."]}}